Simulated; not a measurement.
{"formula": "Cs2AgAsI6", "space_group": "Fm-3m", "property": "band gap", "method": {"name": "HSE06, without phonons or spin–orbit coupling, but for the values that name the coupling", "program": "dft", "known_error": "In our tests on 80 compounds of Cu or Ag, HSE06 missed the measured gap by 0.35 eV on average, and was usually too narrow."}, "notes": ["HSE06's band edges were sought on its k-mesh, at points where the ground state's bands lie at or near their edges, and where its own levels pointed to a narrower gap. So a place that symmetry doesn't fix is usually taken from those bands, and is only rough.", "The change that spin–orbit coupling makes to the gap is from HSE06 made self-consistent with it.", "Coordinates of k are in the reciprocal axes of the conventional cell."], "values": {"band_gap_eV": 0.78, "gap_type": "indirect", "valence_top_at": "X", "conduction_bottom_at": "L", "least_direct_gap_eV": 1.79, "least_direct_gap_at": "near k = (0.49, 0.46, 0.46)", "band_gap_with_spin_orbit_eV": 0.68, "least_direct_gap_with_spin_orbit_eV": 1.49}, "structure": {"cell": {"a": 11.635}, "sites": [["Cs", "8c", 0.25, 0.25, 0.25], ["Ag", "4a", 0, 0, 0], ["As", "4b", 0.5, 0.5, 0.5], ["I", "24e", 0.2536, 0, 0]], "relaxed_in": "r²SCAN+rVV10", "starting_structure": "a calculated one from the Alexandria database"}, "ground_state": {"method": "r²SCAN+rVV10", "program": "dft", "energy_above_hull_meV_per_atom": 18, "band_gap_eV": 0.43, "band_gap_with_spin_orbit_eV": 0.36, "magnetic_order": "none"}, "run_times": {"this_property": ["HSE06 single point with band energies, 2 runs (10 atoms, bands at 1 k-point): 7 s (2×2×2 k-mesh) and 37 s (4×4×4 k-mesh) on 16 vCPUs.", "HSE06 single point (10 atoms, 4×4×4 k-mesh): 17 s on 16 vCPUs (AMD EPYC).", "HSE06+SOC single point with band energies (10 atoms, 2×2×2 k-mesh, bands at 1 k-point): 50 s on 16 vCPUs (Intel Xeon).", "Together these used 30 vCPU-minutes."]}}